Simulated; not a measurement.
{"formula": "Rb2IrBrCl5", "space_group": "I4mm", "property": "band gap", "method": {"name": "HSE06, without phonons or spin–orbit coupling", "program": "The DFT code (and the DFT code for the ground state's spin–orbit coupling)", "known_error": "In our one test on a magnet of a 4d or 5d metal HSE06's gap was about 2 eV wider than the measured one, and in 44 magnetic insulators of 3d metals it missed by 0.7 eV on average."}, "notes": ["The least direct gap is taken within one spin.", "HSE06 with spin–orbit coupling isn't set up here for magnets.", "Spin–orbit coupling, which is left out, may change this gap.", "An atomic sphere holds only a third to three quarters of a 4d or 5d ion's spin.", "Coordinates of k are in the reciprocal axes of the conventional cell.", "The remaining notes are on the crystal's structure and ground state.", "The ground state's two gaps alone don't show whether spin–orbit coupling has inverted the bands.", "Without a U, r²SCAN+rVV10 can turn an insulating oxide or halide with moments into a metal.", "The magnetic orders were compared without spin–orbit coupling, which is strong on Ir, and can change which is lowest.", "r²SCAN+rVV10 can give a metal moments that are too large, or that the real one lacks, and can choose the wrong order."], "caution": "Some of these results are doubtful; see the notes after them.", "structure": {"cell": {"a": 7.014, "c": 9.76}, "sites": [["Rb", "4b", 0, 0.5, 0], ["Ir", "2a", 0, 0, 0.2489], ["Br", "2a", 0, 0, -0.0028], ["Cl", "2a", 0, 0, 0.4884], ["Cl", "8c", 0.235, 0.235, 0.249]], "relaxed_in": "r²SCAN+rVV10", "starting_structure": "a calculated one from the Alexandria database"}, "values": {"band_gap_eV": 0.93, "gap_type": "indirect", "valence_top_at": "zone-boundary point k = (0, 0, 1)", "conduction_bottom_at": "Γ", "least_direct_gap_eV": 1.38, "least_direct_gap_at": "zone-boundary point k = (0.5, 0.5, 0)", "band_gap_with_spin_orbit_eV": null, "sizes_of_the_largest_moments_within_atomic_spheres_μB": {"Ir": 0.61}}, "ground_state": {"method": "r²SCAN+rVV10", "program": "The DFT code, and the DFT code for spin–orbit coupling, in r²SCAN's locally collinear form", "energy_above_hull_meV_per_atom": 4, "band_gap_eV": 0.0, "band_gap_with_spin_orbit_eV": 0.07, "magnetic_order": "ferromagnetic", "kind_of_order_is_decided_in_this_method": false}, "notes_on_the_results": {"notes": ["Both edges belong to the minority spin.", "HSE06's state is the lower of two that were found with the d or f orbitals filled differently, by 28 meV per atom.", "The structure was relaxed as a metal's, since r²SCAN+rVV10 leaves it no gap.", "The remaining notes are on the crystal's structure and ground state.", "The magnetic order is undecided, since the lowest states are too close to rank with confidence.", "The Ir ions lie on a symmetry axis and, by a rough count from the net moment, may have their d level partly filled. Uniform strains that split it led to no clearly lower state, but no run started from a Jahn–Teller distortion that alternates from ion to ion. So r²SCAN+rVV10 could have missed a gap that needs such a distortion, or an order of the orbitals or charges.", "Spin–orbit coupling takes the ground state's largest spin moment from 0.52 to 0.16 μB.", "The run with the coupling has a gap of 0.07 eV, and the ground state has none without it, where one under 0.05 eV counts as none.", "With spin–orbit coupling, Ir's spin density can point many ways within each atom, and r²SCAN has no unique form for that. The run with it takes the locally collinear form, which follows the spin's direction at each point. The gap and Ir's spin can depend strongly on that choice, and on the code. The projected form, which is the DFT code's default and takes only the spin along one axis, tends to give narrower gaps, and the multicollinear form wider ones. None is known to be the most accurate."]}, "run_times": {"this_property": ["HSE06 single point with band energies (9 atoms, 75 k-points, bands at 7 k-points, spin-polarised): 2.9 min on 16 vCPUs (AMD EPYC).", "PBEsol+U single point, 2 runs (9 atoms, 16 k-points, spin-polarised): 9 to 22 s each on 4 vCPUs.", "PBEsol+U search for the lowest filling of the orbitals (9 atoms, 16 k-points, spin-polarised, light settings): 54 s on 4 vCPUs (AMD EPYC).", "PBEsol+U single point, 3 runs (9 atoms, 16 k-points, spin-polarised): 8 to 14 s each on 4 vCPUs, summing to 33 s.", "HSE06 single point with band energies, 2 runs (9 atoms, 75 k-points, spin-polarised): 46 s (bands at 7 k-points) and 58 s (bands at 8 k-points) on 16 vCPUs (AMD EPYC).", "Together these used 81 vCPU-minutes."]}}